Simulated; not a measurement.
{"title": "A matched pair for the selective deposition of W: W(CO)₆, with no inhibitor, on TiN(100) and on SiO₂", "precursor": "W(CO)₆ [hexacarbonyltungsten]", "co-reactant": "H₂ [hydrogen]", "series": ["Selective deposition: each precursor, with no inhibitor, on two surfaces. The first is bare TiN(100), and the second is amorphous SiO₂ with 4.1 OH per nm²"], "method": "Plane-wave PAW DFT, on periodic slabs. Learned potentials quenched any glass and proposed the poses and paths, and r²SCAN+rVV10 refined the lowest, so it gives the structures, bond lengths and charges. The other functionals' energies are single points on those structures, with hybrids only where the slab has a gap. A lower pose or path may exist, and only a few sorts of first reaction were searched.", "known_errors": "Such calculations failed our test of whether they predict a measured selectivity. A kinetic rule, which we fixed beforehand, turned their energies into a call of growth on one surface, on the other, or with no selectivity. It was right for 22 of 50 published cases (44%), where always saying “no selectivity” is right for 25. Of the 25 selective cases it got 6 and had 3 backwards, and it called 9 of the other 25 selective. Where all the functionals agreed it was right for 19 of 38. On 24 further cases it got 11, as does that same guess. This tests the slabs, the energies and that rule together, and says nothing of any one energy's accuracy. The simpler comparisons of rates that are given here weren't tested themselves, and neither they nor the methods' agreement should be read as a forecast of whether or where a film grows. Each surface is one small, ideal patch, which is taken to stay as it is. A rate is that of the most reactive site that was found, however scarce, so a face with few such sites can seem as reactive as one with many. Steps, grain boundaries, dirt, later reactions, the precursor's decomposition in the gas and the growth of nuclei are left out, so a ratio of first steps' rates isn't a film's selectivity. This method's transition states missed our check against measurements: r²SCAN+rVV10 put 18 of 19, mostly of small molecules on silicon and metals, lower against the gas than experiments do, and was off by 0.38 eV on average (76% of their mean size, or 3.7 decades in a rate at 250 °C), and rev-vdW-DF2 by 0.30 eV (59%). A second check judged r²SCAN+rVV10's mean errors by pass marks that we fixed beforehand. Its measurements are mostly of small molecules, and its desorptions mostly of weakly bound ones, near 200 K. The 55 free-energy barriers to desorption from metals were 22% off, mostly too high, which passes, but is no better than guessing one value for all (rev-vdW-DF2 was 30% off, mostly too low, and misses). Without Au and Ag r²SCAN+rVV10's error is 32%, which would miss. The 31 on bare oxides and graphite were 18% off, which passes (rev-vdW-DF2 was 29% off, and misses). The 20 prefactors of desorption were 1.5 decades off, mostly too high, which only just passes, but is no better than guessing one value for all. The 16 free-energy barriers to a first reaction on metals were 26% off, mostly too low, which misses (rev-vdW-DF2 was 26% off, mostly too low, and misses). The 14 free-energy barriers to a layer's decomposition on metals were 51% off, mostly too high, which misses, and is no better than guessing one value for all (rev-vdW-DF2 was 50% off, and misses). The worst was four times too high, in a perfect layer that left its fragments no free site, and 3 more layers gave no value. The 10 chances that a precursor reacts at a collision were 4.2 decades off, too high in 8, which misses, and is no better than guessing one value for all (rev-vdW-DF2 was 4.0 decades off, too high in 8, and misses). About half of those references are our estimates from the dose that saturates a face, whereas the calculation is for its best site. The 12 chances that H₂ or CH₄ reacts at a collision with a metal were 1.6 decades off, too high in 12, which passes (rev-vdW-DF2 was 1.0 decades off, too high in 10, and passes). The 43 full layers' densities were 27% off, which misses. On metals the outcome was right for 42 of 43 molecules that react on heating, and 18 of 27 that leave whole, which misses. Another 5 of its slowest cases hadn't ended. No rate was checked for a precursor of Mo, Ru or Hf, on a native oxide, or for any precursor on a layer. The SiO₂ slab isn't in its lowest form. The values here count from the slab as it was prepared, unless they say otherwise.", "definitions": "Energies are electronic ones, in eV, with no zero-point term. A binding energy, a top and a reaction energy count from the surface and the molecule apart, and are negative where they lie lower. A reaction's top is its highest saddle, or what stands in for one, and its products may lie higher still. Its barrier is that top above the whole molecule's bound state, as it's given. No barrier was searched between that state and the gas or a path's start, so the desorption barrier is taken as the binding's size. A reaction's values are those of the site where its path was followed, and its product may lie lower at another. A table of the fastest reaction's rates takes each method's own fastest at each temperature. A star marks what is bound to the surface, and ·H a molecule or ligand that has taken up a hydrogen.", "rates": {"about": "Rates are by transition-state theory, from each named method's energies on r²SCAN+rVV10's structures, with a value for each temperature. The spread is the range of the methods' logarithms. rev-vdW-DF2 and optB88-vdW are close kin, so their agreement shows little. Gases are ideal, with their translation, rigid rotation, symmetry number and spin. Calculated vibrations are r²SCAN+rVV10's harmonic ones, of the whole molecule and of the surface's light atoms that it engages. A small imaginary one counts as real, and any under 50 cm⁻¹ is raised to that. Estimated vibrations come from a rule of ours, which turns a gas's rigid motions into soft vibrations and is fitted to calculated ones, so their prefactors are only typical ones. On 919 calculated states, most of them outside that fit, it misses the free energy's thermal part by 12% on average (about 13-fold in a rate at 280 °C), and by far more with bulky ligands, so it's shifted to match a like calculated state where there is one. Every site is taken to cover 0.2 nm², to match the calculated one, to ignore its neighbours and to trap each molecule that strikes it while it's empty. Desorption follows from that by detailed balance. “At once” marks a constant over kT/h, about 10¹³ s⁻¹, where this theory fails and no spread is given. A reaction's rate is how fast an unreacted site is converted for good, if that were its only reaction. A product can fall back until its by-product leaves, or until a further step uses it up, which is assumed to take a second. Only the time that a site spends unreacted is counted, so a rate can exceed that step's. An H atom that splits off an arriving molecule on a metal is assumed not to return. The rate includes the wait for a molecule, so it can't exceed the collisions, and methods that all reach that limit may still differ on the barrier. Tunnelling, other conformers and a weakly bound molecule's free gliding are left out, so the spread isn't the whole error. These are single steps on an ideal face, and not rates of growth.", "celsius": [150, 250, 350], "pressures_Pa": {"precursor": 10, "co-reactant": 100}}, "surfaces": {"TiN(100)": {"is": "bare TiN(100)", "work_function_eV": {"r²SCAN+rVV10": 2.79}}, "SiO₂": {"is": "amorphous SiO₂ with 4.1 OH per nm²", "note": "This is one patch of 1.5 nm² of one glass, whose sites differ from each other and from other patches'. It has strained small rings, and hollows about 5 Å deep.", "slab's_band_edges_from_the_vacuum_eV": {"r²SCAN+rVV10": {"highest_filled": -8.15, "lowest_empty": -1.93}, "HSE06-D3(BJ)": {"highest_filled": -9.09, "lowest_empty": -1.75}}}}, "precursor_on_the_clean_surfaces": {"TiN(100)": {"cell": "1.16 nm², 104 atoms before the gas, 3×3 k-points and 540 eV", "whole_molecule": {"held_by": "2 bonds between its C and the face's Ti and 4 bonds between its O and the face's Ti", "shortest_distances_Å": {"its C to the face's Ti": 2.12, "its O to the face's Ti": 2.1}, "its_most_stretched_bond": "W–C, by 9%", "bader_charge_of_the_bound_molecule_e": -1.32, "binding_energy_eV": {"r²SCAN+rVV10": -1.7, "rev-vdW-DF2": -1.13, "optB88-vdW": -1.37, "spread": "0.57 eV (34%)"}, "vibrations": "calculated", "desorption": {"log10_prefactor_per_second_at_250_C": 19.4, "log10_rate_constant_per_second": {"r²SCAN+rVV10": [-0.4, 3.4, 6.0], "rev-vdW-DF2": [6.4, 8.9, 10.6], "optB88-vdW": [3.6, 6.7, 8.7], "spread": [6.8, 5.5, 4.6]}}}, "fastest_reaction_by_r²SCAN+rVV10_at_250_C": {"equation": "W(CO)₆ → W(CO)₅* + CO*", "doubts": ["Some of these results are doubtful; see the notes after them."], "sort": "scission of its W–CO bond", "lengths_at_its_top_Å": {"W–C, parting": 2.5}, "bader_charge_of_the_gas's_atoms_at_its_end_e": -1.61, "barrier_eV": {"r²SCAN+rVV10": 0.56, "rev-vdW-DF2": 0.53, "optB88-vdW": 0.51, "spread": "0.05 eV (9%)"}, "top_eV": {"r²SCAN+rVV10": -1.14, "rev-vdW-DF2": -0.61, "optB88-vdW": -0.86, "spread": "0.53 eV (46%)"}, "reaction_energy_eV": {"r²SCAN+rVV10": -2.57, "rev-vdW-DF2": -1.87, "optB88-vdW": -2.18, "spread": "0.70 eV (27%)"}, "vibrations": "calculated", "log10_prefactor_per_second_at_250_C": 13.7, "notes_on_the_results": {"doubts": ["Its reaction energy is that of a lower form of the product, to which no way was calculated."]}}, "log10_rate_of_the_fastest_reaction_per_site_per_second": {"r²SCAN+rVV10": [4.1, 4.1, 4.0], "rev-vdW-DF2": [4.1, 2.2, -0.7], "optB88-vdW": [4.1, 4.0, 1.8], "spread": [0.0, 1.9, 4.7]}}, "SiO₂": {"cell": "1.45 nm², 101 atoms before the gas, 1×1 k-points and 540 eV", "whole_molecule": {"held_by": "2 hydrogen bonds between its O and the face's H", "shortest_distances_Å": {"its O to the face's H": 1.9}, "bader_charge_of_the_bound_molecule_e": 0.0, "binding_energy_eV": {"r²SCAN+rVV10": -0.77, "rev-vdW-DF2": -0.64, "optB88-vdW": -0.96, "HSE06-D3(BJ)": -0.91, "ωB97M-V": -0.79, "spread": "0.32 eV (42%)"}, "vibrations": "calculated", "desorption": {"log10_prefactor_per_second_at_250_C": 17.7, "log10_rate_constant_per_second": {"r²SCAN+rVV10": [9.9, 11.4, 12.4], "rev-vdW-DF2": [11.3, 12.5, "at once"], "optB88-vdW": [7.5, 9.5, 10.8], "HSE06-D3(BJ)": [8.1, 9.9, 11.2], "ωB97M-V": [9.5, 11.1, 12.1], "spread": [3.8, 3.0, null]}}}, "fastest_reaction_by_r²SCAN+rVV10_at_250_C": {"equation": "W(CO)₆ → W(CO)₅* + CO", "sort": "loss of its CO to the gas", "lengths_at_its_top_Å": {"W–C, parting": 2.97, "W–O, forming": 2.84}, "barrier_eV": {"r²SCAN+rVV10": 1.35, "rev-vdW-DF2": 1.36, "optB88-vdW": 1.29, "HSE06-D3(BJ)": 1.36, "ωB97M-V": 1.2, "spread": "0.16 eV (12%)"}, "top_eV": {"r²SCAN+rVV10": 0.58, "rev-vdW-DF2": 0.71, "optB88-vdW": 0.33, "HSE06-D3(BJ)": 0.44, "ωB97M-V": 0.41, "spread": "0.38 eV (66%)"}, "reaction_energy_with_the_by_product_in_the_gas_eV": {"r²SCAN+rVV10": 0.41, "rev-vdW-DF2": 0.54, "optB88-vdW": 0.19, "HSE06-D3(BJ)": 0.28, "ωB97M-V": 0.17, "spread": "0.37 eV (90%)"}, "desorption_barrier_of_the_by_product_eV": {"r²SCAN+rVV10": 0.11, "rev-vdW-DF2": 0.09, "optB88-vdW": 0.13, "HSE06-D3(BJ)": 0.12, "ωB97M-V": 0.11, "spread": "0.04 eV (36%)"}, "vibrations": "calculated", "log10_prefactor_per_second_at_250_C": 13.2}, "log10_rate_of_the_fastest_reaction_per_site_per_second": {"r²SCAN+rVV10": [-8.3, -6.9, -5.8], "rev-vdW-DF2": [-9.9, -8.1, -6.9], "optB88-vdW": [-5.3, -4.4, -3.8], "HSE06-D3(BJ)": [-6.7, -5.5, -4.7], "ωB97M-V": [-6.3, -5.2, -4.4], "spread": [4.6, 3.7, 3.1]}}}, "co_reactant_on_the_clean_surface": {"TiN(100)": {"cell": "1.16 nm², 104 atoms before the gas, 3×3 k-points and 510 eV", "whole_molecule": {"held_by": "no bond or hydrogen bond, going by distances", "shortest_distances_Å": {"its H to the face's Ti": 2.24}, "bader_charge_of_the_bound_molecule_e": -0.02, "binding_energy_eV": {"r²SCAN+rVV10": -0.18, "rev-vdW-DF2": -0.12, "optB88-vdW": -0.13, "spread": "0.06 eV (33%)"}, "vibrations": "calculated", "desorption": {"log10_rate_constant_per_second": {"r²SCAN+rVV10": ["at once", "at once", "at once"], "rev-vdW-DF2": ["at once", "at once", "at once"], "optB88-vdW": ["at once", "at once", "at once"]}}}, "fastest_reaction_by_r²SCAN+rVV10_at_250_C": {"equation": "H₂ → H* + H*, on the face's metal atoms", "doubts": ["Some of these results are doubtful; see the notes after them."], "sort": "scission of its H–H bond on the face's metal atoms", "lengths_at_its_top_Å": {"H–H, parting": 1.4}, "bader_charge_of_the_gas's_atoms_at_its_end_e": -1.01, "barrier_eV": {"r²SCAN+rVV10": 1.18, "rev-vdW-DF2": 1.27, "optB88-vdW": 1.26, "spread": "0.09 eV (8%)"}, "top_eV": {"r²SCAN+rVV10": 1.01, "rev-vdW-DF2": 1.16, "optB88-vdW": 1.13, "spread": "0.15 eV (15%)"}, "reaction_energy_eV": {"r²SCAN+rVV10": 0.34, "rev-vdW-DF2": 0.64, "optB88-vdW": 0.52, "spread": "0.30 eV (88%)"}, "vibrations": "calculated", "log10_prefactor_per_second_at_250_C": 12.2, "notes_on_the_results": {"doubts": ["By r²SCAN+rVV10 at 250 °C its H could return within a second, so its rate holds only if that H is carried off."]}}, "log10_rate_of_the_fastest_reaction_per_site_per_second": {"r²SCAN+rVV10": [-7.3, -5.1, -3.6], "rev-vdW-DF2": [-9.1, -6.6, -4.8], "optB88-vdW": [-8.8, -6.3, -4.6], "spread": [1.8, 1.5, 1.2]}, "other_reactions": [{"equation": "H₂ → H* + H*, with one H going to the face's N", "r²SCAN+rVV10": {"top_eV": 0.68, "reaction_energy_eV": 0.59}, "notes_on_the_results": {"doubts": ["At 250 °C its product mostly falls back."]}}]}}, "comparison": {"about": "These are calculated steps on ideal slabs, and no forecast of whether or where a film grows, even where the methods agree. A rule that we built on such steps called 22 of 50 published cases of selective deposition rightly (44%), where always saying “no selectivity” gets 25. What follows comes from the same states as the rates above. The precursor's uptake is how often an empty site gains it for at least a second. Where the bound molecule stays that long, every collision is assumed to count, less any that a calculated saddle before that state turns back. Otherwise it's the collisions times the chance of its likeliest reaction that leaves its central atom there. It has a range where a product can fall back or carry that atom off, or where the whole molecule, if it ignored its neighbours, would fill most sites but leaves within a second, as the further step that uses that state up takes a second or no time. Where r²SCAN+rVV10 has a by-product leave within that second, its calculated exit is the further step, and gives no range.", "log10_of_the_precursor's_uptake_on_TiN(100)_over_that_on_SiO₂": {"r²SCAN+rVV10": [12.5, 11.0, 9.9], "rev-vdW-DF2": [14.0, "10.3 to 11.7", "6.2 to 9.8"], "optB88-vdW": [9.5, 8.5, "5.6 to 7.8"], "spread": [4.5, 3.2, 4.3]}, "at_250_C": "By r²SCAN+rVV10, on TiN(100) the precursor is taken up by reacting (W(CO)₆ → W(CO)₅* + CO*), at about 10^4 s⁻¹. On SiO₂ the precursor is taken up by reacting (W(CO)₆ → W(CO)₅* + CO), at about 10^-7 s⁻¹. Its calculated uptake is at least tenfold faster on TiN(100) by all 3 methods."}, "run_times": {"about": "Measured hours of all the calculations that this pair draws on, most of which other records share. A card is a GPU.", "programs": ["dft", "dft", "PET-MAD-S 1.6.0", "simple-dftd3 1.7"], "r²SCAN+rVV10": {"core_hours": 508.96}, "rev-vdW-DF2": {"core_hours": 29.05}, "optB88-vdW": {"core_hours": 25.96}, "HSE06-D3(BJ)": {"core_hours": 10.67, "card_hours": 0.01}, "ωB97M-V": {"core_hours": 20.98, "card_hours": 0.01}, "searches, and other runs": {"core_hours": 97.02, "card_hours": 0.07}}}